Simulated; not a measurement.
{"formula": "Sc5Sb4Te", "space_group": "Immm", "property": "surface energy and work function", "of": {"face": "(0 1 1)", "termination": "half a plane of Te, with Sc at 0.59 Å beneath it as cut"}, "method": {"name": "r²SCAN+rVV10 on a slab", "program": "dft", "known_error": "In our r²SCAN tests, work functions were 0.2 eV too low on average and up to 0.7 (37 faces of 16 crystals), and five elements' mean surface energies within 21% of measurement; compounds' are untested."}, "notes": ["The surface stress is rough: in our test on one face of a metal, it went from 0.8 to 1.9 N/m with the mesh and the thickness.", "The cut leaves half of one plane on each side, and a face that ends in a whole plane can have very different values.", "The slab is bare and stoichiometric. A learned potential (PET-OMat) chose its cut and starting positions, from which r²SCAN+rVV10 relaxed it. A reconstruction may have been missed, and no other thickness was tried.", "The values leave out spin–orbit coupling."], "values": {"surface_energy_J_per_m2": 0.89, "work_function_eV": 3.97, "tensile_surface_stress_averaged_over_directions_N_per_m": 0.5, "outer_atoms_move_out_from_slab_middle_A": {"Te": 0.18}}, "structure": {"cell": {"a": 4.145, "b": 5.854, "c": 20.718}, "sites": [["Sc", "2a", 0, 0, 0], ["Sc", "4i", 0, 0, 0.1993], ["Sc", "4i", 0, 0, 0.3956], ["Sb", "4j", 0.5, 0, 0.0993], ["Sb", "4j", 0.5, 0, 0.2991], ["Te", "2d", 0.5, 0, 0.5]], "relaxed_in": "r²SCAN+rVV10", "starting_structure": "a calculated one from the Alexandria database", "slab": {"atoms": 60, "thickness_A": 16.9, "surface_cell": {"a": 8.29, "b": 10.96, "gamma": 79.1}}}, "ground_state": {"method": "r²SCAN+rVV10", "program": "dft", "energy_above_hull_meV_per_atom": 5, "magnetic_order": "none"}, "notes_on_the_results": {"notes": ["The cut breaks 9.0 Sc–Sb (2.93 Å) and 6.7 Sc–Te (2.93 to 3.00 Å) bonds per nm², for the two new faces together."]}, "run_times": {"this_property": ["The learned potential PET-OMat, first guess at the structure, which DFT may not use (10 atoms): 7 s on 4 vCPUs (Intel Xeon).", "The learned potential PET-OMat, screening and relaxations of candidate slabs, 3 runs (at most 112 atoms): from 35 s (1 face) to 2.9 min (14 faces) on 16 vCPUs, summing to 4.5 min.", "r²SCAN+rVV10 relaxation in a fixed cell, 2 runs (40 atoms, cell with vacuum, 4 steps): 45 s (18 k-points) and 62 s (35 k-points) on 16 vCPUs (AMD EPYC).", "r²SCAN+rVV10 single point, 4 runs: from 44 s (10 atoms, 966 k-points) to 80 s (20 atoms, 490 k-points) on 16 vCPUs (AMD EPYC), summing to 4.2 min.", "r²SCAN+rVV10 single point (20 atoms, 420 k-points): 6 s on one H100 GPU.", "r²SCAN+rVV10 relaxation in a fixed cell (60 atoms, 20 k-points, cell with vacuum, 5 steps): 3.1 min on 16 vCPUs (Intel Xeon).", "r²SCAN+rVV10 single point (60 atoms, 35 k-points, cell with vacuum): 2.6 min on 16 vCPUs (Intel Xeon).", "Together these used 4.3 vCPU-hours and 6 s of an H100.", "These runs were for 3 cuts of its faces together."]}}